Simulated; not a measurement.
{"formula": "Na2MoF5", "space_group": "C2/c", "property": "orbital make-up of the electronic states", "method": {"name": "r²SCAN+U (U = 2.7 eV on Mo), with Löwdin's projections of the states", "program": "our DFT code", "known_error": "In our tests on eleven compounds of Cr to Ni, VASP's U, which acts on other orbitals than our DFT code's, gave the d states 1 to 9 points more of the valence edge, in one made the lowest empty state another band's, and moved the d states' centre up by up to 0.4 eV and the anion's p down by up to 0.6 in the five where those were compared, while another choice of orbitals often changes a share by 10 to 60% of itself."}, "notes": ["Our DFT code projects the states on free atoms' orbitals, made orthogonal by Löwdin's method, and our own script averages over energy, so counts and shares are approximate.", "A shell's centre is the mean energy of the middle 80% of its filled states, over all its element's atoms, and its marks are the means around their 10% and 90% points. Its count includes its share of the bonds, so a formally empty shell has one too.", "What a shell has below the lowest energy that is counted, as in the 2s bands of N, O and F, is left out, so its count can be short.", "Energies are from the valence-band top, and states are counted down to −12 eV. A shell may have gaps between its marks, so its centre is a mean and needn't be a level. Weight in a distant band can pull a mark far out, and the centre too.", "The U lowers the filled states of the shell that it acts on and raises the empty ones, so these figures depend on its size.", "The shares of the highest filled and the lowest empty state are means over any states that are degenerate with them. Those within 0.3 eV can differ, since a flatter band nearby can outweigh that state.", "The rest of the states lies in shells that aren't named, such as most elements' outer s, or in no orbital, as between the atoms. At the lowest empty state it is so large that the named shells are a poor description. Most metals' empty p shells aren't projected on, so their neighbours' counts and shares take in part of that weight.", "The remaining notes are on the crystal's structure and ground state.", "The gap in r²SCAN+U may be too narrow, but a U on Mo or W can also open a gap in a crystal that is really a metal.", "r²SCAN+U can choose the wrong magnetic order, or give one to a crystal that really has none."], "caution": "The crystal's structure or ground state is in some doubt; see the notes after the results.", "values": {"filled_shells": {"Mo 4d": {"electrons_per_atom": 3.8, "centre_eV": -2.58, "lower_mark_eV": -6.1, "upper_mark_eV": -0.1}, "F 2p": {"electrons_per_atom": 5.7, "centre_eV": -4.27, "lower_mark_eV": -5.8, "upper_mark_eV": -3.2}}, "shares_within_0.3_eV_of_the_valence_band_top_percent": {"Mo 4d": 66, "F 2p": 32, "the rest": 3}, "shares_within_0.3_eV_of_the_conduction_band_bottom_percent": {"Mo 4d": 68, "F 2p": 9, "the rest": 23}, "shares_of_the_highest_filled_state_percent": {"Mo 4d": 65, "F 2p": 33, "the rest": 2}, "shares_of_the_lowest_empty_state_percent": {"Mo 4d": 39, "F 2p": 5, "the rest": 55}, "other_spins_edge_below_the_valence_band_top_eV": 3.07, "other_spins_edge_above_the_conduction_band_bottom_eV": 0.41, "top_and_bottom_have_opposite_spins": false}, "structure": {"cell": {"a": 11.608, "b": 5.635, "c": 7.592, "beta": 112.76}, "sites": [["Na", "8f", 0.1369, 0.4918, 0.2448], ["Mo", "4a", 0, 0, 0], ["F", "4e", 0, 0.8332, 0.25], ["F", "8f", 0.0709, 0.3182, 0.4552], ["F", "8f", 0.1738, 0.1405, 0.1415]], "relaxed_in": "r²SCAN+U (U = 2.7 eV on Mo)", "starting_structure": "a calculated one from the Alexandria database"}, "ground_state": {"method": "r²SCAN+U", "program": "our DFT code", "energy_above_hull_meV_per_atom": 11, "magnetic_order": "ferromagnetic", "kind_of_order_is_decided_in_this_method": false}, "notes_on_the_results": {"notes": ["The remaining notes are on the crystal's structure and ground state.", "The magnetic order is undecided, since the lowest states are too close to rank with confidence."]}, "run_times": {"this_property": ["Our DFT code, r²SCAN+U single point with density of states (16 atoms, 100 k-points, 968-point k-mesh for the density of states, spin-polarised): 1.7 min on 16 vCPUs (Intel Xeon)."]}}